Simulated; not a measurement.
{"series": "on α-cristobalite SiO₂(101) with 4.9 single silanols per nm²: first MMe₃ binds at O–H and loses Me as CH₄; and in this step H₂O replaces the grafted group's Me with OH, releasing CH₄", "what_changes": "the central atom M", "about": "These values are gathered from the members' own records, and the series may have further members that aren't given here. A pair of members is compared in the methods that have both. The methods disagree on it if two put it in opposite orders, each by more than any stated margin, and it's otherwise too close to tell if one is within that margin. Signs are counted likewise. A percentage is null where the mean size is within the margin. Agreement between methods doesn't show that they're right.", "quantities": [{"quantity": "the barrier from the lowest earlier minimum on the surface to the saddle, in eV", "methods_and_checks": ["Plane-wave PAW DFT on slabs in the DFT code, with no zero-point terms. A learned potential proposed the structures, r²SCAN+rVV10 converged them, and any other method is a single point on those. This sort of step missed our check against measurements. Against 4 measured apparent activation energies, of silanes with silica's OH and of water with Al–CH₃, with zero-point terms added, r²SCAN+rVV10 was off by 0.27 eV on average (31% of their mean size), and too low in 2. On the same structures the error was 0.26 eV (30%) in HSE06-D3(BJ), 0.28 eV (33%) in rev-vdW-DF2, 0.48 eV (56%) in RPBE. Of 5 differences over 0.3 eV between those cases, r²SCAN+rVV10 had the right sign in 3, and was off by 0.45 eV (55%) on average. One reference was measured in supercritical CO₂, and one is our slope through two measured rates. No barrier of a metal precursor, or on a nitride, was checked. As a rough test of energies, one molecule's ligand exchanges in r²SCAN+rVV10 released this share of a whole cycle's measured heat, which includes the film's condensation: 72% for Al₂O₃. RPBE has no dispersion term, so can put a state that dispersion binds, as it does a large adsorbed molecule, far too high. The methods' agreement is therefore also counted without it. A value “on a cluster” is a hybrid's on the slab, corrected to the named method on a cluster that is cut from it, and so isn't independent of that hybrid's."], "members": [{"member": "Al", "note": "Its own record lists a doubt.", "r²SCAN+rVV10": 0.72, "CCSD(T) on a cluster": 1.02, "HSE06-D3(BJ)": 0.85, "rev-vdW-DF2": 0.71, "RPBE": 0.9, "ωB97M-V": 0.99}, {"member": "Ga", "r²SCAN+rVV10": 1.16, "CCSD(T) on a cluster": 1.47, "HSE06-D3(BJ)": 1.29, "rev-vdW-DF2": 1.15, "RPBE": 1.3, "ωB97M-V": 1.44}, {"member": "In", "r²SCAN+rVV10": 1.11, "CCSD(T) on a cluster": 1.37, "HSE06-D3(BJ)": 1.27, "rev-vdW-DF2": 1.15, "RPBE": 1.21, "ωB97M-V": 1.3}], "agreement": {"margin": 0.03, "all methods but CCSD(T) on a cluster and RPBE": {"on_each_member's_sign": {"agree": 3, "disagree": 0}, "on_each_pair's_order": {"agree": 2, "disagree": 0, "too_close_to_tell": 1}}, "all methods": {"on_each_member's_sign": {"agree": 3, "disagree": 0}, "on_each_pair's_order": {"agree": 2, "disagree": 0, "too_close_to_tell": 1}}, "HSE06-D3(BJ) against r²SCAN+rVV10": {"on_each_member's_sign": {"agree": 3, "disagree": 0}, "on_each_pair's_order": {"agree": 2, "disagree": 0, "too_close_to_tell": 1}, "mean_difference": 0.14, "mean_absolute_difference_as_percent_of_the_mean_size": 14.0, "mean_absolute_difference_in_changes_between_members_as_percent_of_their_mean_size": 6.8}, "rev-vdW-DF2 against r²SCAN+rVV10": {"on_each_member's_sign": {"agree": 3, "disagree": 0}, "on_each_pair's_order": {"agree": 2, "disagree": 0, "too_close_to_tell": 1}, "mean_difference": 0.00667, "mean_absolute_difference_as_percent_of_the_mean_size": 2.0, "mean_absolute_difference_in_changes_between_members_as_percent_of_their_mean_size": 11.4}, "ωB97M-V against r²SCAN+rVV10": {"on_each_member's_sign": {"agree": 3, "disagree": 0}, "on_each_pair's_order": {"agree": 3, "disagree": 0}, "mean_difference": 0.247, "mean_absolute_difference_as_percent_of_the_mean_size": 24.7, "mean_absolute_difference_in_changes_between_members_as_percent_of_their_mean_size": 20.5}, "CCSD(T) on a cluster against r²SCAN+rVV10": {"on_each_member's_sign": {"agree": 3, "disagree": 0}, "on_each_pair's_order": {"agree": 3, "disagree": 0}, "mean_difference": 0.29, "mean_absolute_difference_as_percent_of_the_mean_size": 29.1, "mean_absolute_difference_in_changes_between_members_as_percent_of_their_mean_size": 11.4}, "RPBE against r²SCAN+rVV10": {"on_each_member's_sign": {"agree": 3, "disagree": 0}, "on_each_pair's_order": {"agree": 3, "disagree": 0}, "mean_difference": 0.14, "mean_absolute_difference_as_percent_of_the_mean_size": 14.0, "mean_absolute_difference_in_changes_between_members_as_percent_of_their_mean_size": 18.2}}}, {"quantity": "the largest rise on the whole way from the reactants to the products, any desorption included, in eV", "methods_and_checks": ["Plane-wave PAW DFT on slabs in the DFT code, with no zero-point terms. A learned potential proposed the structures, r²SCAN+rVV10 converged them, and any other method is a single point on those. This sort of step missed our check against measurements. Against 4 measured apparent activation energies, of silanes with silica's OH and of water with Al–CH₃, with zero-point terms added, r²SCAN+rVV10 was off by 0.27 eV on average (31% of their mean size), and too low in 2. On the same structures the error was 0.26 eV (30%) in HSE06-D3(BJ), 0.28 eV (33%) in rev-vdW-DF2, 0.48 eV (56%) in RPBE. Of 5 differences over 0.3 eV between those cases, r²SCAN+rVV10 had the right sign in 3, and was off by 0.45 eV (55%) on average. One reference was measured in supercritical CO₂, and one is our slope through two measured rates. No barrier of a metal precursor, or on a nitride, was checked. As a rough test of energies, one molecule's ligand exchanges in r²SCAN+rVV10 released this share of a whole cycle's measured heat, which includes the film's condensation: 72% for Al₂O₃. RPBE has no dispersion term, so can put a state that dispersion binds, as it does a large adsorbed molecule, far too high. The methods' agreement is therefore also counted without it. A value “on a cluster” is a hybrid's on the slab, corrected to the named method on a cluster that is cut from it, and so isn't independent of that hybrid's."], "members": [{"member": "Al", "note": "Its own record lists a doubt.", "r²SCAN+rVV10": 0.72, "CCSD(T) on a cluster": 1.02, "HSE06-D3(BJ)": 0.85, "rev-vdW-DF2": 0.71, "RPBE": 0.9, "ωB97M-V": 0.99}, {"member": "Ga", "r²SCAN+rVV10": 1.16, "CCSD(T) on a cluster": 1.47, "HSE06-D3(BJ)": 1.29, "rev-vdW-DF2": 1.15, "RPBE": 1.3, "ωB97M-V": 1.44}, {"member": "In", "r²SCAN+rVV10": 1.11, "CCSD(T) on a cluster": 1.37, "HSE06-D3(BJ)": 1.27, "rev-vdW-DF2": 1.15, "RPBE": 1.21, "ωB97M-V": 1.3}], "agreement": {"margin": 0.03, "all methods but CCSD(T) on a cluster and RPBE": {"on_each_member's_sign": {"agree": 3, "disagree": 0}, "on_each_pair's_order": {"agree": 2, "disagree": 0, "too_close_to_tell": 1}}, "all methods": {"on_each_member's_sign": {"agree": 3, "disagree": 0}, "on_each_pair's_order": {"agree": 2, "disagree": 0, "too_close_to_tell": 1}}, "HSE06-D3(BJ) against r²SCAN+rVV10": {"on_each_member's_sign": {"agree": 3, "disagree": 0}, "on_each_pair's_order": {"agree": 2, "disagree": 0, "too_close_to_tell": 1}, "mean_difference": 0.14, "mean_absolute_difference_as_percent_of_the_mean_size": 14.0, "mean_absolute_difference_in_changes_between_members_as_percent_of_their_mean_size": 6.8}, "rev-vdW-DF2 against r²SCAN+rVV10": {"on_each_member's_sign": {"agree": 3, "disagree": 0}, "on_each_pair's_order": {"agree": 2, "disagree": 0, "too_close_to_tell": 1}, "mean_difference": 0.00667, "mean_absolute_difference_as_percent_of_the_mean_size": 2.0, "mean_absolute_difference_in_changes_between_members_as_percent_of_their_mean_size": 11.4}, "ωB97M-V against r²SCAN+rVV10": {"on_each_member's_sign": {"agree": 3, "disagree": 0}, "on_each_pair's_order": {"agree": 3, "disagree": 0}, "mean_difference": 0.247, "mean_absolute_difference_as_percent_of_the_mean_size": 24.7, "mean_absolute_difference_in_changes_between_members_as_percent_of_their_mean_size": 20.5}, "CCSD(T) on a cluster against r²SCAN+rVV10": {"on_each_member's_sign": {"agree": 3, "disagree": 0}, "on_each_pair's_order": {"agree": 3, "disagree": 0}, "mean_difference": 0.29, "mean_absolute_difference_as_percent_of_the_mean_size": 29.1, "mean_absolute_difference_in_changes_between_members_as_percent_of_their_mean_size": 11.4}, "RPBE against r²SCAN+rVV10": {"on_each_member's_sign": {"agree": 3, "disagree": 0}, "on_each_pair's_order": {"agree": 3, "disagree": 0}, "mean_difference": 0.14, "mean_absolute_difference_as_percent_of_the_mean_size": 14.0, "mean_absolute_difference_in_changes_between_members_as_percent_of_their_mean_size": 18.2}}}, {"quantity": "the saddle's energy from the gas, in eV", "methods_and_checks": ["Plane-wave PAW DFT on slabs in the DFT code, with no zero-point terms. A learned potential proposed the structures, r²SCAN+rVV10 converged them, and any other method is a single point on those. This sort of step missed our check against measurements. Against 4 measured apparent activation energies, of silanes with silica's OH and of water with Al–CH₃, with zero-point terms added, r²SCAN+rVV10 was off by 0.27 eV on average (31% of their mean size), and too low in 2. On the same structures the error was 0.26 eV (30%) in HSE06-D3(BJ), 0.28 eV (33%) in rev-vdW-DF2, 0.48 eV (56%) in RPBE. Of 5 differences over 0.3 eV between those cases, r²SCAN+rVV10 had the right sign in 3, and was off by 0.45 eV (55%) on average. One reference was measured in supercritical CO₂, and one is our slope through two measured rates. No barrier of a metal precursor, or on a nitride, was checked. As a rough test of energies, one molecule's ligand exchanges in r²SCAN+rVV10 released this share of a whole cycle's measured heat, which includes the film's condensation: 72% for Al₂O₃. RPBE has no dispersion term, so can put a state that dispersion binds, as it does a large adsorbed molecule, far too high. The methods' agreement is therefore also counted without it. A value “on a cluster” is a hybrid's on the slab, corrected to the named method on a cluster that is cut from it, and so isn't independent of that hybrid's."], "members": [{"member": "Al", "note": "Its own record lists a doubt.", "r²SCAN+rVV10": -0.22, "CCSD(T) on a cluster": 0.13, "HSE06-D3(BJ)": -0.1, "rev-vdW-DF2": -0.18, "RPBE": 0.17, "ωB97M-V": 0.1}, {"member": "Ga", "r²SCAN+rVV10": 0.28, "CCSD(T) on a cluster": 0.63, "HSE06-D3(BJ)": 0.39, "rev-vdW-DF2": 0.34, "RPBE": 0.67, "ωB97M-V": 0.61}, {"member": "In", "r²SCAN+rVV10": 0.29, "CCSD(T) on a cluster": 0.64, "HSE06-D3(BJ)": 0.49, "rev-vdW-DF2": 0.45, "RPBE": 0.82, "ωB97M-V": 0.57}], "agreement": {"margin": 0.03, "all methods but CCSD(T) on a cluster and RPBE": {"on_each_member's_sign": {"agree": 2, "disagree": 1}, "on_each_pair's_order": {"agree": 2, "disagree": 1}}, "all methods": {"on_each_member's_sign": {"agree": 2, "disagree": 1}, "on_each_pair's_order": {"agree": 2, "disagree": 1}}, "HSE06-D3(BJ) against r²SCAN+rVV10": {"on_each_member's_sign": {"agree": 3, "disagree": 0}, "on_each_pair's_order": {"agree": 2, "disagree": 0, "too_close_to_tell": 1}, "mean_difference": 0.143, "mean_absolute_difference_as_percent_of_the_mean_size": 54.4, "mean_absolute_difference_in_changes_between_members_as_percent_of_their_mean_size": 17.6}, "rev-vdW-DF2 against r²SCAN+rVV10": {"on_each_member's_sign": {"agree": 3, "disagree": 0}, "on_each_pair's_order": {"agree": 2, "disagree": 0, "too_close_to_tell": 1}, "mean_difference": 0.0867, "mean_absolute_difference_as_percent_of_the_mean_size": 32.9, "mean_absolute_difference_in_changes_between_members_as_percent_of_their_mean_size": 23.5}, "ωB97M-V against r²SCAN+rVV10": {"on_each_member's_sign": {"agree": 2, "disagree": 1}, "on_each_pair's_order": {"agree": 2, "disagree": 0, "too_close_to_tell": 1}, "mean_difference": 0.31, "mean_absolute_difference_as_percent_of_the_mean_size": 117.7, "mean_absolute_difference_in_changes_between_members_as_percent_of_their_mean_size": 9.8}, "CCSD(T) on a cluster against r²SCAN+rVV10": {"on_each_member's_sign": {"agree": 2, "disagree": 1}, "on_each_pair's_order": {"agree": 2, "disagree": 0, "too_close_to_tell": 1}, "mean_difference": 0.35, "mean_absolute_difference_as_percent_of_the_mean_size": 132.9, "mean_absolute_difference_in_changes_between_members_as_percent_of_their_mean_size": 0.0}, "RPBE against r²SCAN+rVV10": {"on_each_member's_sign": {"agree": 2, "disagree": 1}, "on_each_pair's_order": {"agree": 2, "disagree": 0, "too_close_to_tell": 1}, "mean_difference": 0.437, "mean_absolute_difference_as_percent_of_the_mean_size": 165.8, "mean_absolute_difference_in_changes_between_members_as_percent_of_their_mean_size": 27.5}}}, {"quantity": "the adsorption energy, in eV", "methods_and_checks": ["Plane-wave PAW DFT on slabs in the DFT code, with no zero-point terms. A learned potential proposed the structures, r²SCAN+rVV10 converged them, and any other method is a single point on those. This sort of step missed our check against measurements. Against 4 measured apparent activation energies, of silanes with silica's OH and of water with Al–CH₃, with zero-point terms added, r²SCAN+rVV10 was off by 0.27 eV on average (31% of their mean size), and too low in 2. On the same structures the error was 0.26 eV (30%) in HSE06-D3(BJ), 0.28 eV (33%) in rev-vdW-DF2, 0.48 eV (56%) in RPBE. Of 5 differences over 0.3 eV between those cases, r²SCAN+rVV10 had the right sign in 3, and was off by 0.45 eV (55%) on average. One reference was measured in supercritical CO₂, and one is our slope through two measured rates. No barrier of a metal precursor, or on a nitride, was checked. As a rough test of energies, one molecule's ligand exchanges in r²SCAN+rVV10 released this share of a whole cycle's measured heat, which includes the film's condensation: 72% for Al₂O₃. RPBE has no dispersion term, so can put a state that dispersion binds, as it does a large adsorbed molecule, far too high. The methods' agreement is therefore also counted without it. A value “on a cluster” is a hybrid's on the slab, corrected to the named method on a cluster that is cut from it, and so isn't independent of that hybrid's."], "members": [{"member": "Al", "note": "Its own record lists a doubt. In its adsorbed state a bond of the surface's own has already changed.", "r²SCAN+rVV10": -0.94, "CCSD(T) on a cluster": -0.89, "HSE06-D3(BJ)": -0.95, "rev-vdW-DF2": -0.89, "RPBE": -0.72, "ωB97M-V": -0.89}, {"member": "Ga", "note": "In its adsorbed state a bond of the surface's own has already changed.", "r²SCAN+rVV10": -0.89, "CCSD(T) on a cluster": -0.84, "HSE06-D3(BJ)": -0.9, "rev-vdW-DF2": -0.81, "RPBE": -0.63, "ωB97M-V": -0.83}, {"member": "In", "r²SCAN+rVV10": -0.81, "CCSD(T) on a cluster": -0.73, "HSE06-D3(BJ)": -0.78, "rev-vdW-DF2": -0.7, "RPBE": -0.39, "ωB97M-V": -0.73}], "agreement": {"margin": 0.03, "all methods but CCSD(T) on a cluster and RPBE": {"on_each_member's_sign": {"agree": 3, "disagree": 0}, "on_each_pair's_order": {"agree": 3, "disagree": 0}}, "all methods": {"on_each_member's_sign": {"agree": 3, "disagree": 0}, "on_each_pair's_order": {"agree": 3, "disagree": 0}}, "HSE06-D3(BJ) against r²SCAN+rVV10": {"on_each_member's_sign": {"agree": 3, "disagree": 0}, "on_each_pair's_order": {"agree": 3, "disagree": 0}, "mean_difference": 0.00333, "mean_absolute_difference_as_percent_of_the_mean_size": 1.9, "mean_absolute_difference_in_changes_between_members_as_percent_of_their_mean_size": 30.8}, "rev-vdW-DF2 against r²SCAN+rVV10": {"on_each_member's_sign": {"agree": 3, "disagree": 0}, "on_each_pair's_order": {"agree": 3, "disagree": 0}, "mean_difference": 0.08, "mean_absolute_difference_as_percent_of_the_mean_size": 9.1, "mean_absolute_difference_in_changes_between_members_as_percent_of_their_mean_size": 46.2}, "ωB97M-V against r²SCAN+rVV10": {"on_each_member's_sign": {"agree": 3, "disagree": 0}, "on_each_pair's_order": {"agree": 3, "disagree": 0}, "mean_difference": 0.0633, "mean_absolute_difference_as_percent_of_the_mean_size": 7.2, "mean_absolute_difference_in_changes_between_members_as_percent_of_their_mean_size": 23.1}, "CCSD(T) on a cluster against r²SCAN+rVV10": {"on_each_member's_sign": {"agree": 3, "disagree": 0}, "on_each_pair's_order": {"agree": 3, "disagree": 0}, "mean_difference": 0.06, "mean_absolute_difference_as_percent_of_the_mean_size": 6.8, "mean_absolute_difference_in_changes_between_members_as_percent_of_their_mean_size": 23.1}, "RPBE against r²SCAN+rVV10": {"on_each_member's_sign": {"agree": 3, "disagree": 0}, "on_each_pair's_order": {"agree": 3, "disagree": 0}, "mean_difference": 0.3, "mean_absolute_difference_as_percent_of_the_mean_size": 34.1, "mean_absolute_difference_in_changes_between_members_as_percent_of_their_mean_size": 153.8}}}, {"quantity": "the reaction energy, in eV", "methods_and_checks": ["Plane-wave PAW DFT on slabs in the DFT code, with no zero-point terms. A learned potential proposed the structures, r²SCAN+rVV10 converged them, and any other method is a single point on those. This sort of step missed our check against measurements. Against 4 measured apparent activation energies, of silanes with silica's OH and of water with Al–CH₃, with zero-point terms added, r²SCAN+rVV10 was off by 0.27 eV on average (31% of their mean size), and too low in 2. On the same structures the error was 0.26 eV (30%) in HSE06-D3(BJ), 0.28 eV (33%) in rev-vdW-DF2, 0.48 eV (56%) in RPBE. Of 5 differences over 0.3 eV between those cases, r²SCAN+rVV10 had the right sign in 3, and was off by 0.45 eV (55%) on average. One reference was measured in supercritical CO₂, and one is our slope through two measured rates. No barrier of a metal precursor, or on a nitride, was checked. As a rough test of energies, one molecule's ligand exchanges in r²SCAN+rVV10 released this share of a whole cycle's measured heat, which includes the film's condensation: 72% for Al₂O₃. RPBE has no dispersion term, so can put a state that dispersion binds, as it does a large adsorbed molecule, far too high. The methods' agreement is therefore also counted without it. A value “on a cluster” is a hybrid's on the slab, corrected to the named method on a cluster that is cut from it, and so isn't independent of that hybrid's."], "members": [{"member": "Al", "note": "Its own record lists a doubt.", "r²SCAN+rVV10": -1.9, "HSE06-D3(BJ)": -1.78, "rev-vdW-DF2": -1.85, "RPBE": -1.82, "ωB97M-V": -1.82}, {"member": "Ga", "r²SCAN+rVV10": -1.16, "HSE06-D3(BJ)": -1.08, "rev-vdW-DF2": -1.09, "RPBE": -1.12, "ωB97M-V": -1.07}, {"member": "In", "r²SCAN+rVV10": -0.97, "CCSD(T) on a cluster": -0.91, "HSE06-D3(BJ)": -0.87, "rev-vdW-DF2": -0.88, "RPBE": -0.98, "ωB97M-V": -0.87}], "agreement": {"margin": 0.03, "all methods but RPBE and CCSD(T) on a cluster": {"on_each_member's_sign": {"agree": 3, "disagree": 0}, "on_each_pair's_order": {"agree": 3, "disagree": 0}}, "all methods": {"on_each_member's_sign": {"agree": 3, "disagree": 0}, "on_each_pair's_order": {"agree": 3, "disagree": 0}}, "HSE06-D3(BJ) against r²SCAN+rVV10": {"on_each_member's_sign": {"agree": 3, "disagree": 0}, "on_each_pair's_order": {"agree": 3, "disagree": 0}, "mean_difference": 0.1, "mean_absolute_difference_as_percent_of_the_mean_size": 7.4, "mean_absolute_difference_in_changes_between_members_as_percent_of_their_mean_size": 4.3}, "rev-vdW-DF2 against r²SCAN+rVV10": {"on_each_member's_sign": {"agree": 3, "disagree": 0}, "on_each_pair's_order": {"agree": 3, "disagree": 0}, "mean_difference": 0.07, "mean_absolute_difference_as_percent_of_the_mean_size": 5.2, "mean_absolute_difference_in_changes_between_members_as_percent_of_their_mean_size": 4.3}, "ωB97M-V against r²SCAN+rVV10": {"on_each_member's_sign": {"agree": 3, "disagree": 0}, "on_each_pair's_order": {"agree": 3, "disagree": 0}, "mean_difference": 0.09, "mean_absolute_difference_as_percent_of_the_mean_size": 6.7, "mean_absolute_difference_in_changes_between_members_as_percent_of_their_mean_size": 2.2}, "RPBE against r²SCAN+rVV10": {"on_each_member's_sign": {"agree": 3, "disagree": 0}, "on_each_pair's_order": {"agree": 3, "disagree": 0}, "mean_difference": 0.0367, "mean_absolute_difference_as_percent_of_the_mean_size": 3.2, "mean_absolute_difference_in_changes_between_members_as_percent_of_their_mean_size": 9.7}}}]}